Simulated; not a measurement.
{"formula": "Y3Ga4Si2", "space_group": "C2/m", "property": "orbital make-up of the electronic states", "method": {"name": "r²SCAN, with Löwdin's projections of the states", "program": "our DFT code", "known_error": "In our tests on 61 crystals, our DFT code and VASP agreed within 0.05 eV on a centre and 1 point on a share nine times in ten, but another choice of orbitals often changes a share by 10 to 60% of itself, and typically moves a centre by 0.1 eV, or by 0.3 for an early metal's d and 0.7 for a metal's p."}, "notes": ["Our DFT code projects the states on free atoms' orbitals, made orthogonal by Löwdin's method, and our own script averages over energy, so counts and shares are approximate.", "A shell's centre is the mean energy of the middle 80% of its filled states, over all its element's atoms, and its marks are the means around their 10% and 90% points. Its count includes its share of the bonds, so a formally empty shell has one too.", "Energies are from the Fermi level, and states are counted down to −17 eV. A shell may have gaps between its marks, so its centre is a mean and needn't be a level. Weight in a distant band can pull a mark far out, and the centre too.", "Densities of states are of both spins, and are converged to about 5%, except beside narrow peaks and in dips. Those at the Fermi level are averaged over about 0.1 eV, so beside a steep edge they take in its tail.", "The rest of the states lies in shells that aren't named, such as most elements' outer s, or in no orbital, as between the atoms. Most metals' empty p shells aren't projected on, so their neighbours' counts and shares take in part of that weight.", "The d shell of Y is wide enough to take in part of the neighbours' states, so its weight in the filled states and at the Fermi level can be too high."], "structure": {"cell": {"a": 10.848, "b": 4.113, "c": 8.203, "beta": 100.95}, "sites": [["Y", "2a", 0, 0, 0], ["Y", "4i", 0.3326, 0, 0.3353], ["Ga", "4i", 0.0549, 0, 0.3869], ["Ga", "4i", 0.2746, 0, 0.9411], ["Si", "4i", 0.3897, 0, 0.7238]], "relaxed_in": "r²SCAN", "starting_structure": "a calculated one from the Alexandria database"}, "values": {"filled_shells": {"Y 4d": {"electrons_per_atom": 2.2, "centre_eV": -2.37, "lower_mark_eV": -7.7, "upper_mark_eV": -0.4}, "Ga 4s": {"electrons_per_atom": 0.9, "centre_eV": -7.99, "lower_mark_eV": -10.6, "upper_mark_eV": -4.1}, "Ga 4p": {"electrons_per_atom": 2.4, "centre_eV": -3.57, "lower_mark_eV": -8.5, "upper_mark_eV": -1.1}, "Si 3p": {"electrons_per_atom": 2.9, "centre_eV": -3.75, "lower_mark_eV": -7.7, "upper_mark_eV": -1.7}}, "states_at_the_fermi_level_per_eV_per_atom": 0.24, "mean_states_per_eV_per_atom_in_ranges_from_the_fermi_level": {"−1.5 to 0 eV": 0.38, "−0.3 to 0 eV": 0.29, "0 to 0.3 eV": 0.22, "0 to 1.5 eV": 0.36}, "shares_at_the_fermi_level_percent": {"Y 4d": 64, "Ga 4p": 20, "Si 3p": 8, "Ga 4s": 2, "the rest": 5}, "states_at_the_fermi_level_per_eV_per_atom_of_its_element": {"Y 4d": 0.47, "Ga 4s": 0.011, "Ga 4p": 0.11, "Si 3p": 0.09}}, "ground_state": {"method": "r²SCAN", "program": "our DFT code", "energy_above_hull_meV_per_atom": 2, "magnetic_order": "none"}, "notes_on_the_results": {"notes": ["Within 1.5 eV of the Fermi level the density of states, per eV and atom and averaged over about 0.1 eV, is highest (0.63) at +1.20 eV. Within 1.5 eV of the Fermi level it is lowest (0.15) at +0.60 eV."]}, "run_times": {"this_property": ["Our DFT code, r²SCAN single point with density of states (9 atoms, 405 k-points, 2,312-point k-mesh for the density of states): 37 s on 16 vCPUs (AMD EPYC)."]}}